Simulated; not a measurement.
{"formula": "Rb2Ag2CaBr6", "space_group": "C2/m", "property": "Bader charges", "method": {"name": "r²SCAN+rVV10, with Bader's analysis of the density", "program": "our DFT code", "known_error": "In our tests on over 100 crystals, our DFT code's and VASP's mean charges of an element differed by 0.01 e in the median, and by about 0.3 e at most, in perchlorates, where our DFT code's match a calculation with all the electrons."}, "notes": ["A Bader charge is not an oxidation state: in a salt it's usually smaller, and in an alloy it also counts how the atoms share the space.", "Our own script averages the atoms' charges, and gives any maximum of the density on a bond between two like atoms of a non-metal or metalloid to those atoms.", "The remaining notes are on the crystal's structure and ground state.", "r²SCAN+rVV10 puts Cu's and Ag's filled d levels too high, so such a compound's gap is typically 1 to 2 eV too narrow, and can close."], "values": {"mean_charges_e": {"Rb": 0.86, "Ag": 0.47, "Ca": 1.56, "Br": -0.7}, "mean_basin_volumes_Å3": {"Rb": 30.5, "Ag": 23.8, "Ca": 13.7, "Br": 40.7}}, "structure": {"cell": {"a": 14.554, "b": 7.717, "c": 7.579, "beta": 120}, "sites": [["Rb", "4i", 0.2458, 0, 0.6964], ["Ag", "4i", 0.4247, 0, 0.2917], ["Ca", "2a", 0, 0, 0], ["Br", "4i", 0.2218, 0, 0.1202], ["Br", "8j", 0.0577, 0.2526, 0.3148]], "relaxed_in": "r²SCAN+rVV10", "starting_structure": "a calculated one from the Alexandria database"}, "ground_state": {"method": "r²SCAN+rVV10", "program": "our DFT code", "energy_above_hull_meV_per_atom": 68, "magnetic_order": "none"}, "run_times": {"this_property": ["Our DFT code, r²SCAN+rVV10 single point with Bader charges (11 atoms, 120 k-points): 15 s on 16 vCPUs (Intel Xeon)."]}}